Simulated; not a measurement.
{"formula": "Ba3Ca2Sb3", "space_group": "P6_3/mcm", "property": "relaxed structure and formation energy", "method": {"name": "r²SCAN+rVV10", "program": "dft", "known_error": "On compounds with a large volume per atom in our tests, it missed measured formation enthalpies by 0.06 eV per atom and volumes by 1.7% on average. Its competing phases and elements may have used any of our builds. Put on one zero, their energies agreed within 0.13 meV per atom in nine of ten, but about one magnetic run in fifty ended in another state."}, "notes": ["A learned potential took the relaxation's first steps, and DFT finished it. No distortion of lower symmetry was looked for, except any that an order of spins or orbitals brings, so the crystal may be unstable against one.", "The values with spin–orbit coupling rest on a further run, with no atom moved and the spins started along c. All the others leave it out.", "The formation energy is relative to bcc Ba, fcc Ca and rhombohedral Sb.", "Our list of phases has no other structure of this formula, so none was compared.", "Its gap is called direct or indirect in the zone of the magnetic cell, which is twice as large as the crystal's primitive cell and folds its bands.", "r²SCAN+rVV10 can choose the wrong magnetic order, or give one to a crystal that really has none."], "caution": "Some of these results are doubtful; see the notes after them.", "structure": {"cell": {"a": 9.722, "c": 7.269}, "sites": [["Ba", "6g", 0.2547, 0, 0.25], ["Ca", "4d", "1/3", "2/3", 0], ["Sb", "6g", 0.6041, 0, 0.25]], "relaxed_in": "r²SCAN+rVV10", "before_relaxation": {"source": "a calculated one from the Alexandria database", "space_group": "P6_3/mcm", "cell": {"a": 9.827, "c": 7.327}, "sites": [["Ba", "6g", 0.2569, 0, 0.25], ["Ca", "4d", "1/3", "2/3", 0], ["Sb", "6g", 0.6052, 0, 0.25]]}}, "values": {"formation_energy_eV_per_atom": -1.179, "energy_above_hull_meV_per_atom": 64, "cohesive_energy_eV_per_atom": 3.62, "band_gap_eV": 0.1, "gap_is_direct": true, "least_direct_gap_eV": 0.1, "density_g_per_cm3": 4.79, "volume_Å3_per_atom": 37.19, "magnetic_order": "antiferromagnetic", "kind_of_order_is_decided_in_this_method": true, "net_moment_μB_per_formula_unit": 0.0, "formation_energy_with_spin_orbit_eV_per_atom": -1.181, "band_gap_with_spin_orbit_eV": 0.08, "dimensions_of_bonding": 3, "is_polar": false, "nearest_neighbours_Å": {"Ba–Sb": 3.38, "Ca–Sb": 3.49}, "neighbours": {"Ba": "5 Sb (2 at 3.38, 1 at 3.40 and 2 at 3.88 Å), 4 Ca at 4.11 Å and 6 Ba (2 at 4.29 and 4 at 4.40 Å)", "Ca": "6 Sb at 3.49 Å, 2 Ca at 3.63 Å and 6 Ba at 4.11 Å", "Sb": "5 Ba (2 at 3.38, 1 at 3.40 and 2 at 3.88 Å) and 4 Ca at 3.49 Å"}, "lowest_mixture_of_other_formulas": [{"formula": "BaCa2Sb2", "space_group": "P-3m1", "share_of_atoms": 0.417, "formation_energy_eV_per_atom": -1.281, "structure_is_by_analogy": true}, {"formula": "Ba5Sb3", "space_group": "P6_3/mcm", "share_of_atoms": 0.333, "formation_energy_eV_per_atom": -1.262, "structure_is_from": "the Materials Project"}, {"formula": "BaCaSb", "space_group": "I4/mmm", "share_of_atoms": 0.25, "formation_energy_eV_per_atom": -1.156, "structure_is_from": "our own calculations"}], "energy_above_that_mixture_meV_per_atom": 64}, "notes_on_the_results": {"notes": ["The hull is built from a list of measured and predicted phases of these elements, in the same method. Most of those were relaxed by a learned potential and then loosely by DFT, which in a few left the potential's cell as it was. Unlike the crystal, the competing phases and elements weren't searched for opposed orders of spins that no one atom holds, which could lower some of them.", "Each spin is spread over several atoms or lies between them. The spin density's absolute value adds up to 0.89 μB per formula unit, and the moments within atomic spheres, without their signs, to 0.10. The state that counts as parallel spins has a net moment of 1.00 μB per formula unit. DFT often gives a metal weak moments that the real one lacks, so this one's may not be real.", "Spin–orbit coupling changes the gap by at most a third, and on average narrows the direct gaps by under a third of the least one, so the bands are taken not to be inverted by it. Its band edges weren't searched for again with spin–orbit coupling, so its gap with that may be too wide.", "Its gap is about as narrow as the smearing of its occupations, which may have narrowed it somewhat."]}, "run_times": {"relaxation_and_ground_state": ["The learned potential PET-MAD, first guess at the structure, which DFT may not use (16 atoms): 11 s on 4 vCPUs (AMD EPYC).", "r²SCAN+rVV10 single point, 2 runs (16 atoms): 22 s (80 k-points, light settings) and 46 s (36 k-points, spin-polarised) on 4 vCPUs (Intel Xeon).", "r²SCAN+rVV10 single point, 8 runs (spin-polarised, light settings): from 8 s to 36 s (both of those: 16 atoms, 80 k-points) on 16 vCPUs, summing to 2.5 min.", "r²SCAN+rVV10 relaxation, 4 runs (16 atoms): from 11 s (175 k-points, 2 steps) to 22 s (80 k-points, spin-polarised, 6 steps) on 16 vCPUs, summing to 72 s.", "r²SCAN+rVV10 single point, 11 runs (spin-polarised): from 52 s (16 atoms, 4×4×4 k-mesh, light settings) to 6.2 min (32 atoms, 32 k-points, light settings) on 4 vCPUs, summing to 30 min.", "r²SCAN+rVV10 single point, 6 runs (32 atoms, spin-polarised): from 2.5 min (126 k-points) to 10 min (144 k-points) on 16 vCPUs (Intel Xeon), summing to 32 min.", "r²SCAN+rVV10 single point (32 atoms, 240 k-points, spin-polarised): 2.5 min on 32 vCPUs (Intel Xeon).", "r²SCAN+rVV10 single point (16 atoms, 36 k-points, spin-polarised, light settings): 90 s on 16 vCPUs (Intel Xeon).", "r²SCAN+rVV10 relaxation (32 atoms, 144 k-points, spin-polarised, 3 steps): 6.2 min on 16 vCPUs (Intel Xeon).", "r²SCAN+rVV10 single point with band energies, 3 runs (32 atoms, spin-polarised): from 2.9 min (144 k-points, bands at 4 k-points) to 10 min (144 k-points, bands at 56 k-points) on 16 vCPUs (Intel Xeon), summing to 17 min.", "r²SCAN+rVV10+SOC single point with band energies (32 atoms, 24 k-points, bands at 10 k-points): 42 min on 16 vCPUs (Intel Xeon).", "Together these used 31 vCPU-hours."]}}